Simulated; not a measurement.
{"material": "amorphous SiO₂/largely crystalline HfO₂ with an oxide layer of 50% In and 50% Zr", "family": "dipole layers between amorphous silica and largely crystalline hafnia", "design": {"dopant": "Zr", "codopant": "In", "share": 50}, "added_cations_1e14_per_cm2": {"In": 3.63, "Zr": 3.63}, "method": "Learned potentials made this structure. NEP89 quenched the two films, and PET-MAD relaxed them, and then, with every mass set to 25 u, melted the middle of the stack at 5000 K, held it at 3200 K for 4.5 ps, cooled it to 1400 K in 9 ps and then to 100 K, and relaxed it. r²SCAN at 500 eV (PAW, Γ point, dipole correction) then relaxed it for up to 12 steps, towards 0.12 eV/Å. Atoms tagged 0 stayed where the potentials put them, and those tagged 2 moved as one body. The undoped stacks' and crystalline oxides' values were calculated beforehand in the DFT code, with the same PAW files. A threshold shift is the vacuum step of a blank, which is the same stack with a layer of HfO₂, less this stack's.", "check_against_measurements": "This method missed its check: for six elements, differences between mean shifts were 0.32 V off, where 0.25 was allowed and predicting no change gives 0.44. That supports a large change's direction, and not its size. The other quantities are unchecked. No measured shift was compared for In. No measured shift was compared for Zr.", "limits": "There is no silicon channel, gate metal or fixed charge, and the layer was put at the interface by hand. The potentials have no explicit long-range electrostatics. PET-MAD's energies favour large dipoles more than r²SCAN's do, so it probably exaggerates differences between layers. The slab's free faces can set its gap. The melt's height is fixed by an assumed volume for each oxide, which the added thickness mostly repeats.", "note": "This is one small glass. Its step scatters from glass to glass by 0.6 to 1.2 V, depending on the layer, so only the mean of many is a prediction. A state's shares are as the DFT code divides it among the atoms, and another division would give other shares.", "zero_of_the_shifts": "The blank only adds HfO₂ to HfO₂, which should shift nothing, yet its vacuum step lies 0.26 ± 0.05 V from that of the stack with no layer, for an unknown cause. So the zero of these shifts is unsure by about that much, and those from the blank were mostly more negative than the measured ones. This layer's mean shift is negative from the blank and positive from the stack with no layer, so the calculation doesn't show which way it moves a threshold.", "threshold_shift_of_all_cells_V": {"mean": -0.121, "standard_error": 0.066, "cells": 128, "mean_from_the_stack_with_no_layer": 0.144}, "r2SCAN": {"vacuum_step_hafnia_less_silica_eV": -1.084, "slab_gap_eV": 3.461, "highest_filled_state_shares": {"O": 0.95, "Si": 0.0, "Hf": 0.05, "Zr": 0.0, "In": 0.0}, "lowest_empty_state_shares": {"O": 0.52, "Si": 0.04, "Hf": 0.08, "Zr": 0.11, "In": 0.25}, "threshold_shift_V": -0.087, "largest_force_left_eV_per_angstrom": 0.06, "dopants": {"In": {"effective_coordination_number": 4.24, "oxygen_bond_angstrom": 2.095, "share_of_its_oxygens_on_Si": 0.47, "share_of_its_oxygens_on_Hf": 0.47}, "Zr": {"effective_coordination_number": 4.82, "oxygen_bond_angstrom": 2.057, "share_of_its_oxygens_on_Si": 0.32, "share_of_its_oxygens_on_Hf": 0.74}}, "Si_O_Si_bridges": 40, "oxygens_on_one_Si": 16, "O_O_bonds": 0}, "structure_from_the_learned_potentials": {"cell_angstrom": [10.5, 10.5, 29.0], "elements": "O O O O O Si Si O O O O O O O Si O O Si O O O Si Si Si Si O O Si O O O Si O Si O O O O O O O Si O O O Si O Si O O Si Si O O Si O Si O O Si Si O O O Si O Si O O Si O Si Hf Hf Hf Hf Hf O O O O Hf O O Hf O Hf Hf Hf O O O O Hf O Hf O O O O O O O O O O O O O O O Hf Hf O Hf O Hf O O O Hf O Hf O O O O Hf O Hf O Hf Hf Hf O O O O O O O O O Hf Zr O O Zr O In O O O O In O O In O O Zr O In Zr O O", "tags": "1110111100111110000111101000101100000110110110000100000100101100011000012121212121222121221112221112222122112112122122121111221111112122122122111111111111111111111111", "positions_angstrom": [[1.623, 9.969, 12.95], [2.706, 9.18, 10.663], [2.097, 3.927, 9.766], [6.349, 4.383, 5.68], [6.937, 9.084, 9.048], [4.051, 6.567, 12.766], [3.22, 3.507, 12.811], [4.99, 7.015, 11.539], [3.03, 7.819, 6.032], [0.044, 4.913, 8.411], [10.423, 0.427, 9.695], [9.604, 1.464, 15.364], [8.11, 0.256, 10.762], [9.354, 4.377, 14.755], [2.948, 9.392, 12.246], [4.617, 9.996, 6.201], [5.6, 1.878, 5.686], [1.66, 4.864, 8.467], [2.139, 3.711, 7.435], [3.406, 5.103, 12.414], [7.367, 8.078, 11.429], [9.681, 5.938, 14.919], [2.539, 9.683, 9.144], [7.954, 4.515, 5.944], [6.507, 6.696, 11.037], [3.749, 8.804, 8.381], [10.024, 2.492, 7.366], [2.183, 3.877, 5.814], [6.722, 2.844, 9.845], [4.959, 3.397, 7.76], [2.445, 2.524, 11.75], [6.283, 2.416, 16.92], [3.728, 3.622, 5.384], [8.817, 10.15, 6.08], [9.662, 0.844, 5.349], [1.021, 2.878, 5.218], [1.15, 9.013, 8.379], [8.361, 6.73, 15.537], [6.503, 6.575, 9.398], [2.187, 6.271, 7.872], [2.462, 3.552, 14.245], [2.708, 2.393, 10.124], [5.723, 0.973, 8.159], [9.376, 8.582, 9.875], [2.49, 0.888, 9.329], [6.803, 7.678, 8.231], [1.872, 5.429, 5.405], [10.202, 9.527, 8.863], [5.679, 7.827, 7.062], [4.236, 10.313, 12.599], [5.149, 3.364, 6.132], [10.038, 2.383, 5.738], [9.385, 9.998, 7.582], [8.171, 4.303, 7.56], [5.798, 0.552, 6.577], [4.313, 2.447, 10.044], [9.48, 3.697, 8.308], [8.848, 3.365, 5.198], [9.83, 1.828, 11.942], [4.233, 8.568, 6.867], [7.913, 9.178, 10.344], [9.266, 2.84, 9.687], [7.244, 10.468, 6.197], [8.555, 5.945, 5.428], [9.135, 7.288, 6.147], [4.72, 2.852, 13.002], [5.494, 2.401, 8.932], [8.223, 7.359, 7.506], [0.26, 7.228, 6.325], [1.817, 6.752, 6.36], [8.934, 8.699, 5.346], [9.385, 1.394, 10.472], [0.89, 1.312, 23.366], [1.418, 7.512, 17.23], [3.485, 3.062, 22.281], [9.974, 8.148, 19.629], [8.733, 6.562, 22.257], [8.45, 9.898, 16.704], [2.368, 4.811, 21.985], [3.689, 6.504, 19.989], [7.613, 4.813, 21.973], [0.053, 10.5, 16.575], [4.856, 3.066, 23.754], [7.298, 10.057, 23.791], [6.15, 1.311, 23.377], [8.858, 9.886, 19.916], [3.486, 6.564, 22.278], [8.668, 1.429, 19.405], [8.731, 10.062, 22.256], [2.042, 3.06, 23.802], [8.74, 4.794, 17.847], [0.76, 8.726, 15.755], [4.811, 6.559, 14.207], [6.15, 4.812, 23.374], [10.1, 3.062, 23.732], [0.894, 4.81, 23.368], [9.334, 9.466, 13.94], [6.795, 0.654, 19.551], [0.532, 3.396, 16.777], [4.895, 1.318, 21.795], [4.895, 8.312, 21.794], [7.299, 6.562, 23.788], [2.041, 6.563, 23.794], [3.814, 10.044, 20.249], [7.614, 8.312, 21.97], [10.142, 1.316, 21.776], [3.788, 3.033, 20.161], [8.751, 3.228, 20.124], [10.143, 8.316, 21.778], [6.364, 7.829, 19.231], [0.65, 6.548, 18.871], [6.152, 8.31, 23.372], [4.578, 7.386, 15.986], [7.298, 3.063, 23.79], [0.894, 8.313, 23.365], [4.168, 9.24, 15.305], [3.483, 10.065, 22.277], [4.854, 10.065, 23.749], [0.587, 9.143, 18.233], [2.039, 10.063, 23.798], [9.008, 3.18, 16.297], [8.907, 6.484, 20.204], [4.816, 1.308, 19.677], [5.243, 9.992, 18.105], [10.101, 6.563, 23.732], [4.854, 6.564, 23.754], [1.01, 3.608, 19.605], [4.454, 8.282, 19.555], [1.879, 0.759, 16.405], [3.719, 10.438, 16.813], [5.413, 5.905, 17.533], [9.988, 4.843, 19.598], [8.731, 3.063, 22.258], [7.181, 9.436, 18.361], [2.367, 1.315, 21.982], [10.142, 4.811, 21.78], [0.377, 6.025, 16.068], [2.369, 8.316, 21.984], [4.893, 4.817, 21.795], [10.309, 1.289, 18.216], [10.098, 10.068, 23.731], [7.614, 1.312, 21.979], [6.472, 8.079, 16.555], [7.898, 8.787, 15.172], [5.377, 0.871, 13.84], [10.245, 6.613, 13.583], [7.018, 1.824, 13.072], [1.696, 2.431, 18.241], [6.959, 3.492, 15.933], [8.888, 0.945, 13.447], [2.93, 7.794, 12.842], [5.504, 2.854, 18.263], [2.954, 3.923, 17.452], [6.699, 9.964, 14.215], [0.644, 8.398, 13.658], [5.265, 1.373, 16.017], [7.004, 5.358, 11.772], [4.307, 4.691, 19.002], [7.77, 1.859, 17.543], [2.83, 6.364, 16.179], [1.923, 4.529, 15.863], [3.3, 8.402, 17.692], [6.458, 3.399, 11.775], [7.412, 6.362, 17.583], [3.252, 1.171, 18.409], [8.634, 7.855, 18.129]]}, "structure_after_r2SCAN": {"cell_angstrom": [10.5, 10.5, 29.0], "elements": "O O O O O Si Si O O O O O O O Si O O Si O O O Si Si Si Si O O Si O O O Si O Si O O O O O O O Si O O O Si O Si O O Si Si O O Si O Si O O Si Si O O O Si O Si O O Si O Si Hf Hf Hf Hf Hf O O O O Hf O O Hf O Hf Hf Hf O O O O Hf O Hf O O O O O O O O O O O O O O O Hf Hf O Hf O Hf O O O Hf O Hf O O O O Hf O Hf O Hf Hf Hf O O O O O O O O O Hf Zr O O Zr O In O O O O In O O In O O Zr O In Zr O O", "tags": "1110111100111110000111101000101100000110110110000100000100101100011000012121212121222121221112221112222122112112122122121111221111112122122122111111111111111111111111", "positions_angstrom": [[1.031, 9.627, 12.706], [2.614, 9.197, 10.62], [2.11, 3.919, 9.736], [6.349, 4.383, 5.68], [6.937, 9.085, 9.034], [3.788, 6.451, 12.588], [2.946, 3.441, 12.665], [4.847, 6.944, 11.468], [3.03, 7.819, 6.032], [0.044, 4.913, 8.411], [10.39, 0.425, 9.716], [8.962, 1.181, 15.213], [8.087, 0.191, 10.808], [8.629, 4.097, 14.471], [2.526, 9.254, 12.227], [4.617, 9.996, 6.201], [5.6, 1.878, 5.686], [1.66, 4.864, 8.467], [2.139, 3.711, 7.435], [3.127, 5.008, 12.188], [7.273, 8.031, 11.401], [9.012, 5.651, 14.654], [2.526, 9.683, 9.106], [7.954, 4.515, 5.944], [6.387, 6.656, 11.011], [3.749, 8.804, 8.381], [10.024, 2.492, 7.366], [2.183, 3.877, 5.814], [6.688, 2.837, 9.88], [4.959, 3.397, 7.76], [2.267, 2.385, 11.606], [5.632, 2.158, 16.772], [3.728, 3.622, 5.384], [8.817, 10.15, 6.08], [9.662, 0.844, 5.349], [1.021, 2.878, 5.218], [1.15, 9.013, 8.379], [7.723, 6.462, 15.288], [6.458, 6.568, 9.372], [2.187, 6.271, 7.872], [2.082, 3.429, 14.028], [2.663, 2.343, 10.02], [5.723, 0.973, 8.159], [9.369, 8.566, 9.876], [2.457, 0.878, 9.184], [6.803, 7.678, 8.231], [1.872, 5.429, 5.405], [10.202, 9.527, 8.863], [5.679, 7.827, 7.062], [3.607, 10.338, 12.768], [5.149, 3.364, 6.132], [10.038, 2.383, 5.738], [9.385, 9.998, 7.582], [8.171, 4.303, 7.56], [5.798, 0.552, 6.577], [4.273, 2.398, 10.02], [9.48, 3.697, 8.308], [8.848, 3.365, 5.198], [9.652, 1.821, 11.99], [4.233, 8.568, 6.867], [7.889, 9.123, 10.343], [9.261, 2.834, 9.68], [7.244, 10.468, 6.197], [8.555, 5.945, 5.428], [9.135, 7.288, 6.147], [4.458, 2.856, 12.94], [5.485, 2.396, 8.936], [8.223, 7.359, 7.506], [0.26, 7.228, 6.325], [1.817, 6.752, 6.36], [8.934, 8.699, 5.346], [9.352, 1.402, 10.483], [0.082, 0.946, 23.109], [0.732, 7.157, 17.028], [2.677, 2.696, 22.024], [9.237, 7.788, 19.386], [7.925, 6.196, 22.001], [7.75, 9.597, 16.497], [1.56, 4.444, 21.728], [2.924, 6.16, 19.748], [6.805, 4.446, 21.716], [-0.639, 10.145, 16.356], [4.048, 2.7, 23.497], [6.49, 9.69, 23.534], [5.342, 0.944, 23.12], [8.103, 9.521, 19.686], [2.678, 6.197, 22.021], [8.005, 1.075, 19.174], [7.923, 9.695, 22.0], [1.234, 2.693, 23.545], [8.071, 4.471, 17.585], [0.161, 8.381, 15.549], [4.456, 6.313, 14.063], [5.342, 4.445, 23.117], [9.292, 2.695, 23.476], [0.086, 4.443, 23.111], [8.779, 9.253, 13.868], [6.087, 0.355, 19.253], [-0.137, 3.072, 16.528], [4.087, 0.952, 21.538], [4.087, 7.946, 21.537], [6.491, 6.196, 23.532], [1.232, 6.196, 23.538], [3.04, 9.692, 19.996], [6.806, 7.945, 21.713], [9.334, 0.949, 21.519], [2.97, 2.645, 19.897], [7.981, 2.88, 19.878], [9.335, 7.95, 21.521], [5.658, 7.502, 19.014], [-0.092, 6.18, 18.649], [5.344, 7.943, 23.116], [3.94, 7.009, 15.827], [6.49, 2.697, 23.534], [0.086, 7.947, 23.108], [3.48, 8.805, 15.163], [2.675, 9.699, 22.02], [4.046, 9.699, 23.492], [-0.132, 8.776, 18.016], [1.231, 9.696, 23.541], [8.335, 2.917, 16.043], [8.118, 6.12, 19.933], [4.093, 0.941, 19.435], [4.507, 9.628, 17.901], [9.293, 6.197, 23.475], [4.046, 6.197, 23.497], [0.237, 3.23, 19.38], [3.737, 7.935, 19.338], [1.177, 0.412, 16.16], [2.988, 10.052, 16.585], [4.733, 5.585, 17.362], [9.245, 4.491, 19.362], [7.923, 2.696, 22.001], [6.46, 9.103, 18.122], [1.559, 0.948, 21.726], [9.334, 4.444, 21.523], [-0.289, 5.683, 15.806], [1.561, 7.949, 21.727], [4.085, 4.45, 21.538], [9.655, 0.912, 18.019], [9.29, 9.701, 23.474], [6.806, 0.945, 21.722], [5.826, 7.769, 16.352], [7.209, 8.517, 14.938], [4.971, 0.861, 13.762], [9.612, 6.336, 13.33], [6.69, 1.678, 12.975], [1.005, 2.1, 18.023], [6.245, 3.229, 15.738], [8.516, 0.72, 13.219], [2.655, 7.639, 12.663], [4.835, 2.575, 18.113], [2.261, 3.612, 17.258], [6.073, 9.752, 14.004], [0.021, 8.106, 13.462], [4.653, 1.084, 15.876], [6.86, 5.323, 11.763], [3.592, 4.345, 18.825], [7.133, 1.615, 17.328], [2.171, 6.033, 15.953], [1.284, 4.214, 15.643], [2.568, 8.056, 17.523], [6.283, 3.373, 11.813], [6.733, 6.044, 17.381], [2.574, 0.841, 18.133], [7.935, 7.541, 17.882]]}, "run_times": ["melt and quench of 2 cells with the learned potential PET-MAD, 64 runs (166 atoms): 2,356 to 4,833 s each on 4 vCPUs (AMD EPYC, Intel Xeon).", "r²SCAN relaxation, 128 runs (166 atoms): 92 to 1,070 s each on 16 vCPUs (AMD EPYC, Intel Xeon).", "HSE06 single point, 4 runs (166 atoms): 469 to 972 s each on 16 vCPUs (AMD EPYC, Intel Xeon)."]}